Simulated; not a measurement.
{"formula": "Na3Ce2AgSe6", "space_group": "C2/m", "property": "effective masses", "method": {"name": "r²SCAN+rVV10 without spin–orbit coupling or phonons, as the bare bands' conductivity masses, averaged over each edge's carriers at 300 K", "program": "The DFT code and BoltzTraP2 26.3.1"}, "notes": ["A carrier's mass is the harmonic mean over directions.", "The distance to the next band is the least at one k-point, among the states within 0.1 eV of the edge.", "A density-of-states mass gives the effective density of states at 300 K, and can lie under the conductivity mass where a band isn't parabolic.", "Values are capped at 50 mₑ. A heavier mass is only rough, and the interpolation's noise can make it far too light.", "Coordinates of k are in the reciprocal axes of the conventional cell.", "The remaining notes are on the crystal's structure and ground state.", "r²SCAN leaves the 4f electron of trivalent Ce at the Fermi level, which can make an insulator a metal. A partly filled 4f shell has several states in r²SCAN, and a calculation can end in one that is up to 0.1 eV per atom above the lowest.", "r²SCAN+rVV10 puts Cu's and Ag's filled d levels too high, so such a compound's gap is typically 0.6 to 1.1 eV too narrow, and can close."], "caution": "Some of these results are doubtful; see the notes after them.", "structure": {"cell": {"a": 7.162, "b": 12.384, "c": 7.244, "beta": 109.2}, "sites": [["Na", "2a", 0, 0, 0], ["Na", "4g", 0, 0.3386, 0], ["Ag", "2d", 0, 0.5, 0.5], ["Ce", "4h", 0, 0.1673, 0.5], ["Se", "4i", 0.236, 0, 0.7351], ["Se", "8j", 0.2497, 0.3291, 0.7352]], "relaxed_in": "r²SCAN+rVV10", "starting_structure": "a calculated one from the Alexandria database"}, "values": {"electron_mass_mₑ": "over 50", "electron_masses_by_direction_mₑ": {"along a": "over 50", "along b": "over 50", "normal to the ab plane": "over 50"}, "electron_density_of_states_mass_mₑ": 27, "effective_density_of_conduction_states_at_300_K_per_cm3": 3.5e+21, "conduction_bottom_at": "zone-boundary point k = (0, 0, 0.5)", "distance_to_the_next_conduction_band_eV": 0.0, "hole_mass_mₑ": 3.6, "hole_masses_by_direction_mₑ": {"at 5° from [101]": 2.0, "along b": 5.3, "at 6° from [10−1]": 6.9}, "hole_density_of_states_mass_mₑ": 6.5, "effective_density_of_valence_states_at_300_K_per_cm3": 4.2e+20, "valence_top_at": "zone-boundary point k = (0, 1, 0)", "distance_to_the_next_valence_band_eV": 0.0}, "ground_state": {"method": "r²SCAN+rVV10", "program": "dft", "energy_above_hull_meV_per_atom": 25, "magnetic_order": "none"}, "notes_on_the_results": {"notes": ["Electrons, whose edge lies at the zone-boundary point k = (0, 0, 0.5): 60 mₑ along a, 61 along b and 1300 normal to the ab plane, with a harmonic mean of 88. Their density-of-states mass, with all bands and valleys, is 26.9 mₑ. At the edge's own wavevector, the next band lies 0.07 eV higher. Among the states within 0.1 eV of the edge, that vertical distance falls to zero.", "HSE06 puts the conduction bottom near k = (0.13, 0.04, 0.32), so the electrons' masses may differ from these.", "The gap of these bands, 0.77 eV, is well under HSE06's with spin–orbit coupling, 1.43, so their edges may be other states than the real ones, or have other shapes.", "The conduction band may be cerium's 4f, which r²SCAN misplaces.", "The remaining notes are on the crystal's structure and ground state.", "Its Ce comes out tetravalent, with no moment, which is doubtful in a compound without N, O, F or Cl: in our tests Ce was trivalent in all 30 such compounds that had a gap and a measured structure, though most of their formulas ask for that. So the real crystal, if it exists, may have moments on Ce, and then a narrower gap or none, whatever the method's usual error."], "on_the_method": {"known_error": "We have no test on bands as narrow as its electrons' and holes', whose masses depend strongly on the functional, and whose real carriers often hop as small polarons."}}, "run_times": {"this_property": ["r²SCAN+rVV10 single point with band energies, 5 runs (12 atoms, 84 k-points): from 24 s (bands at 60 k-points) to 79 s (bands at 320 k-points) on 16 vCPUs (Intel Xeon), summing to 4.0 min.", "BoltzTraP2, band interpolation and Boltzmann transport (12 atoms, 15 bands, 575 irreducible k-points): 8 s on 4 vCPUs (Intel Xeon).", "Together these used 64 vCPU-minutes."]}}